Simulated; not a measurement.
{"material": "amorphous B₄₄Si₃₄Na₂₂ oxide", "nominal_atomic_percent": {"B": 17.96, "Na": 8.98, "O": 59.18, "Si": 13.88}, "how_its_cells_were_made": "The learned potential PET-MAD-S 1.6 cooled 6 melts of about 100 atoms (starting temperature 3900 to 4400 K) at 110 to 120 K/ps, with its pressure corrected to DFT's, to 45% of their starting temperature, and then to 300 K in a few ps. VASP, in r²SCAN+rVV10 without spin, then relaxed each glass's atoms and volume at 0 K. Springs kept the hot anions from pairing. So fast a quench leaves more disorder than a real glass has, and the composition may really crystallise or unmix.", "caution": "Some of these results are doubtful; see the notes after them.", "cell": "Number 2 of 6. One cell's values scatter about the glass's.", "atoms_in_the_cell": {"B": 17, "Na": 9, "O": 58, "Si": 14}, "structure": {"method": "A learned potential's quench, last relaxed in r²SCAN+rVV10 by our DFT code.", "cubic_cell_side_angstrom": 11.427, "positions_angstrom": {"B": [[5.02, 1.16, 0.42], [3.76, 1.55, 9.7], [1.05, 9.06, 9.44], [3.68, 2.29, 2.26], [5.89, 9.16, 1.89], [6.37, 3.81, 4.42], [10.83, 0.27, 8.68], [9.52, 5.01, 1.12], [11.09, 4.62, 7.13], [5.7, 0.99, 4.84], [1.63, 7.77, 1.96], [10.89, 6.84, 1.59], [4.23, 3.65, 5.88], [0.7, 0.04, 4.71], [2.42, 3.71, 9.95], [7.59, 3.57, 0.36], [10.68, 9.53, 4.54]], "Na": [[1.81, 2.26, 7.8], [9.34, 2.59, 9.1], [4.14, 9.56, 4.31], [10.77, 1.81, 6.19], [2.41, 10.93, 7.29], [11.16, 7.89, 7.06], [8.38, 0.53, 11.2], [10.05, 6.34, 4.45], [5.89, 0.13, 8.61]], "O": [[1.47, 4.34, 10.72], [4.82, 8.33, 2.15], [4.4, 0.6, 5.14], [6.34, 4.54, 3.28], [2.69, 6.93, 1.91], [3.11, 2.82, 5.86], [4.77, 5.92, 9.1], [11.38, 3.52, 7.67], [6.02, 1.23, 3.52], [5.16, 3.37, 4.95], [10.91, 7.23, 0.28], [3.6, 1.05, 8.5], [10.84, 9.8, 0.41], [3.38, 9.06, 6.28], [8.95, 1.33, 4.49], [9.91, 5.99, 2.05], [8.25, 4.63, 1.08], [5.06, 5.82, 1.4], [2.76, 4.27, 8.75], [2.89, 2.5, 10.3], [9.89, 10.25, 3.66], [1.84, 0.61, 5.36], [11.33, 2.09, 11.02], [1.69, 8.83, 8.26], [0.35, 0.41, 7.84], [6.77, 8.98, 0.9], [4.08, 3.59, 2.27], [2.83, 6.63, 7.47], [6.62, 1.07, 5.83], [10.79, 5.69, 6.55], [6.19, 0.67, 0.93], [9.88, 0.17, 9.48], [0.44, 7.24, 2.44], [8.24, 0.16, 2.41], [4.4, 4.65, 6.77], [6.45, 7.72, 10.05], [1.74, 9.08, 1.58], [10.33, 1.04, 1.88], [0.89, 2.88, 1.59], [11.29, 0.88, 4.11], [0.52, 10.14, 4.9], [6.24, 3.51, 0.79], [2.91, 1.83, 3.31], [10.52, 4.53, 0.32], [1.26, 0.18, 0.98], [1.63, 9.75, 10.46], [7.04, 10.38, 10.05], [3.98, 1.42, 1.27], [4.26, 8.46, 8.72], [8.75, 2.14, 7.01], [8.12, 2.78, 10.92], [8.78, 8.46, 10.75], [4.85, 1.16, 10.5], [10.37, 8.38, 5.07], [4.03, 7.51, 11.13], [11.18, 8.58, 9.52], [5.95, 10.21, 2.78], [7.53, 3.44, 5.0]], "Si": [[5.47, 4.36, 1.92], [9.7, 0.42, 3.32], [7.23, 9.0, 10.73], [3.07, 1.51, 4.85], [0.36, 3.57, 0.18], [0.23, 1.43, 1.11], [3.69, 5.38, 8.03], [10.34, 8.55, 10.94], [4.91, 7.41, 9.76], [4.17, 7.13, 1.26], [3.11, 8.25, 7.58], [8.02, 1.99, 5.65], [1.01, 10.08, 0.53], [6.67, 0.23, 2.42]]}}, "density": {"method": "The volume that VASP's r²SCAN+rVV10 gave after the learned potential's quench.", "known_error": "It was 4% from the measured density (root mean square) in 45 oxide glasses and dense films.", "g_per_cm3": 1.91}, "thermal_conductivity": {"method": "Calculated by the harmonic theory of Allen and Feldman, in r²SCAN+rVV10 without spin, by our plane-wave PAW DFT code. That relaxed the cell's atoms again at its volume, to 0.003 eV/Å, and found its force constants by perturbation theory, at 500 eV and Γ. They were interpolated to 4×4×4 wavevectors, with the long-ranged forces of the Born charges. A mode's diffusivity sums its couplings to the others by the heat flux, and we gave that sum's delta function a Gaussian's standard deviation of 1.6 meV, which is four spacings of the lower half of the modes. The modes have Bose–Einstein statistics, and the structure is frozen at every temperature. Anharmonicity, the long free paths of sound waves, any electrons' heat and a film's interfaces are left out.", "known_error": "It usually reads low, and it failed its check on films. For about 55 bulk oxide glasses at room temperature, it gave a median 0.8 of the measured value, and 0.65 to 1.1 for eight in ten. About a quarter of those were measured as diffusivities, which we multiplied by our own heat capacities. For 19 oxide and nitride films the median was 0.8 too, but that range was 0.5 to 1.6, and it predicted the changes between one laboratory's films no better than assuming none. In–Zn and In–Ga–Zn oxides read 0.45 to 0.75, and no oxide of Hf or Zr could be checked. Other temperatures are nearly unchecked, and the cold values can be much lower still, as Si₃N₄'s was at 100 K.", "cautions": ["Some of these results are doubtful; see the notes after them."], "at_300_k_w_per_m_k": 0.576, "along_x_y_and_z_at_300_k_w_per_m_k": [0.69, 0.577, 0.461], "by_temperature_w_per_m_k": {"100 K": 0.336, "150 K": 0.43, "200 K": 0.494, "250 K": 0.54, "300 K": 0.576, "400 K": 0.626, "500 K": 0.659, "600 K": 0.682}, "notes_on_the_results": {"cautions": ["In this cell, some interpolated modes away from Γ are imaginary, and are left out."]}}, "dielectric_response": {"method": "Perturbation theory in r²SCAN+rVV10 by our DFT code, on a shifted 2×2×2 mesh, with the ions' part from the harmonic modes at Γ. One soft mode can dominate that part in a cell.", "known_error": "These weren't themselves checked against measurements. In 356 oxide cells both constants were a median 2% above those of a method in VASP, whose static constant erred by about 25% against measured oxides. That one was 1.6 to 1.8 times too high for five of nine films with much La or Zr, and only 0.4 to 0.6 of the four highest measured constants, those of Nb₂O₅, SrTa₂O₆, LaLuO₃ and a bismuth borate.", "electronic_dielectric_constant": 2.02, "static_dielectric_constant": 4.88, "mean_born_charges_e": {"B": 2.01, "Na": 1.07, "O": -1.5, "Si": 3.1}}, "notes_on_the_results": {"caution": ["In this cell, as last relaxed in r²SCAN+rVV10 by our DFT code, boron has only two neighbours within 2 Å at 2 of 17 sites. The learned potential's fast quench often leaves such atoms, which a real glass needn't have. In r²SCAN+rVV10, cells with them typically have a harmonic mode at 1,800 to 2,100 cm⁻¹, which cells without them lack."]}, "run_times": ["r²SCAN+rVV10 relaxation, perturbation theory with a field and Allen–Feldman sums in our DFT code (98 atoms): 594 s on 16 vCPUs (AMD EPYC)."]}